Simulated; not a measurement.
{"series": "Core levels after a step on hydroxylated α-Al₂O₃(0001), with 15.3 bridging OH per nm²: first SiMe₃(NMe₂) binds at O–H and loses NMe₂ as HNMe₂; and in this step a precursor of Al displaces the grafted silyl group, which leaves with Me", "what_changes": "the rest of the precursor", "about": "These values are gathered from the members' own records, and the series may have further members that aren't given here. A pair of members is compared in the methods that have both. The methods disagree on it if two put it in opposite orders, each by more than any stated margin, and it's otherwise too close to tell if one is within that margin. Signs are counted likewise. A percentage is null where the mean size is within the margin. Agreement between methods doesn't show that they're right.", "quantities": [{"quantity": "Al 2p3/2 binding energy from the clean face's vacuum level, in eV", "methods_and_checks": ["Plane-wave PAW DFT in VASP 6.6.1, as the difference of total energies with and without a core hole, corrected on a surface for the hole's periodic images. Each functional takes the same structure, which r²SCAN+rVV10 in our DFT code relaxed, mostly from a learned potential's proposal. Each element's binding energies are tied to one measured line, so the functionals' agreement on their size shows little, and it's their changes between members that test them. The runs have a frozen core, and on our test molecules r²SCAN's 2p shifts of Al, Si, P and S were on average 6 to 7% larger than all-electron PySCF's, by up to 0.6 eV, and some metals' were off by as large a share or more. A small shift whose initial- and final-state parts nearly cancel can be off by a larger one. A member with unlike atoms of an element gives the sort that its note names. Unless the quantity names an element, that atom can be of another element from one member to the next, as the one that binds comes first. Outside metals each face has its own zero, its vacuum level, so a change of binding energy between faces includes that of their potentials, and spectra wouldn't show it as it stands. Members can differ in their site and coverage, and their own records have the known errors."], "members": [{"member": "AlMe₃ monomer", "note": "2p3/2 of Al in C2H6Al, bonded to 2 C, and to 2 O of the surface; its own record has a doubt; its sort is unchecked against measurements", "r²SCAN": 77.24, "HSE06": 77.16, "PBEsol": 77.13}, {"member": "Al₂Me₆", "note": "2p3/2 of Al in C2H6Al, bonded to 2 C, and to 2 O of the surface; its own record has a doubt; its sort is unchecked against measurements", "r²SCAN": 77.4, "HSE06": 77.31, "PBEsol": 77.27}], "agreement": {"margin": 0.1, "all methods": {"on_each_member's_sign": {"agree": 2, "disagree": 0}, "on_each_pair's_order": {"agree": 1, "disagree": 0}}, "HSE06 against r²SCAN": {"on_each_member's_sign": {"agree": 2, "disagree": 0}, "on_each_pair's_order": {"agree": 1, "disagree": 0}, "mean_difference": -0.085, "mean_absolute_difference_as_percent_of_the_mean_size": 0.1, "mean_absolute_difference_in_changes_between_members_as_percent_of_their_mean_size": 6.3}, "PBEsol against r²SCAN": {"on_each_member's_sign": {"agree": 2, "disagree": 0}, "on_each_pair's_order": {"agree": 1, "disagree": 0}, "mean_difference": -0.12, "mean_absolute_difference_as_percent_of_the_mean_size": 0.2, "mean_absolute_difference_in_changes_between_members_as_percent_of_their_mean_size": 12.5}}}, {"quantity": "C 1s binding energy from the clean face's vacuum level, in eV", "methods_and_checks": ["Plane-wave PAW DFT in VASP 6.6.1, as the difference of total energies with and without a core hole, corrected on a surface for the hole's periodic images. Each functional takes the same structure, which r²SCAN+rVV10 in our DFT code relaxed, mostly from a learned potential's proposal. Each element's binding energies are tied to one measured line, so the functionals' agreement on their size shows little, and it's their changes between members that test them. The runs have a frozen core, and on our test molecules r²SCAN's 2p shifts of Al, Si, P and S were on average 6 to 7% larger than all-electron PySCF's, by up to 0.6 eV, and some metals' were off by as large a share or more. A small shift whose initial- and final-state parts nearly cancel can be off by a larger one. A member with unlike atoms of an element gives the sort that its note names. Unless the quantity names an element, that atom can be of another element from one member to the next, as the one that binds comes first. Outside metals each face has its own zero, its vacuum level, so a change of binding energy between faces includes that of their potentials, and spectra wouldn't show it as it stands. Members can differ in their site and coverage, and their own records have the known errors."], "members": [{"member": "AlMe₃ monomer", "note": "1s of C in C2H6Al, bonded to 3 H and Al; its own record has a doubt; its sort is unchecked against measurements", "r²SCAN": 287.61, "HSE06": 287.63, "PBEsol": 287.71}, {"member": "Al₂Me₆", "note": "1s of C in C2H6Al, bonded to 3 H and Al; the mean of 1 at 287.70 and 1 at 288.06 in r²SCAN; its own record has a doubt; its sort is unchecked against measurements", "r²SCAN": 287.88, "HSE06": 287.89, "PBEsol": 287.95}], "agreement": {"margin": 0.1, "all methods": {"on_each_member's_sign": {"agree": 2, "disagree": 0}, "on_each_pair's_order": {"agree": 1, "disagree": 0}}, "HSE06 against r²SCAN": {"on_each_member's_sign": {"agree": 2, "disagree": 0}, "on_each_pair's_order": {"agree": 1, "disagree": 0}, "mean_difference": 0.015, "mean_absolute_difference_as_percent_of_the_mean_size": 0.0, "mean_absolute_difference_in_changes_between_members_as_percent_of_their_mean_size": 3.7}, "PBEsol against r²SCAN": {"on_each_member's_sign": {"agree": 2, "disagree": 0}, "on_each_pair's_order": {"agree": 1, "disagree": 0}, "mean_difference": 0.085, "mean_absolute_difference_as_percent_of_the_mean_size": 0.0, "mean_absolute_difference_in_changes_between_members_as_percent_of_their_mean_size": 11.1}}}, {"quantity": "shift from the substrate's own line, of a surface atom that the species has changed, in eV", "methods_and_checks": ["Plane-wave PAW DFT in VASP 6.6.1, as the difference of total energies with and without a core hole, corrected on a surface for the hole's periodic images. Each functional takes the same structure, which r²SCAN+rVV10 in our DFT code relaxed, mostly from a learned potential's proposal. Each element's binding energies are tied to one measured line, so the functionals' agreement on their size shows little, and it's their changes between members that test them. The runs have a frozen core, and on our test molecules r²SCAN's 2p shifts of Al, Si, P and S were on average 6 to 7% larger than all-electron PySCF's, by up to 0.6 eV, and some metals' were off by as large a share or more. A small shift whose initial- and final-state parts nearly cancel can be off by a larger one. A member with unlike atoms of an element gives the sort that its note names. Unless the quantity names an element, that atom can be of another element from one member to the next, as the one that binds comes first. Outside metals each face has its own zero, its vacuum level, so a change of binding energy between faces includes that of their potentials, and spectra wouldn't show it as it stands. Members can differ in their site and coverage, and their own records have the known errors."], "members": [{"member": "AlMe₃ monomer", "note": "1s of surface O bonded to 2 Al, and to Al of the species; its own record has a doubt; its sort is unchecked against measurements", "r²SCAN": -0.17, "HSE06": -0.17, "PBEsol": -0.18}, {"member": "Al₂Me₆", "note": "1s of surface O bonded to 2 Al, and to Al of the species; its own record has a doubt; its sort is unchecked against measurements", "r²SCAN": -0.13, "HSE06": -0.13, "PBEsol": -0.14}], "agreement": {"margin": 0.1, "all methods": {"on_each_member's_sign": {"agree": 2, "disagree": 0}, "on_each_pair's_order": {"agree": 0, "disagree": 0, "too_close_to_tell": 1}}, "HSE06 against r²SCAN": {"on_each_member's_sign": {"agree": 2, "disagree": 0}, "on_each_pair's_order": {"agree": 0, "disagree": 0, "too_close_to_tell": 1}, "mean_difference": 0.0, "mean_absolute_difference_as_percent_of_the_mean_size": 0.0, "mean_absolute_difference_in_changes_between_members_as_percent_of_their_mean_size": null}, "PBEsol against r²SCAN": {"on_each_member's_sign": {"agree": 2, "disagree": 0}, "on_each_pair's_order": {"agree": 0, "disagree": 0, "too_close_to_tell": 1}, "mean_difference": -0.01, "mean_absolute_difference_as_percent_of_the_mean_size": 6.7, "mean_absolute_difference_in_changes_between_members_as_percent_of_their_mean_size": null}}}]}